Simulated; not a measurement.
{"formula": "Sc6MnGa2", "space_group": "P-62m", "property": "magnetic ground state among collinear orders", "method": {"name": "r²SCAN", "program": "dft", "known_error": "On metals of V to Ni other than oxides and halides in our tests, it told rightly whether a magnet has a net moment or is an antiferromagnet in 82 of 96, made strong magnets' net moments 14% too large on average, and gave moments to 13 of 22 that have no magnetic order. Its competing phases and elements may have used any of our builds. Put on one zero, their energies agreed within 0.13 meV per atom in nine of ten, but about one magnetic run in fifty ended in another state."}, "notes": ["The moments are spins alone, and a site's is that within a sphere whose radius is about 0.4 of its atom's shortest bond.", "A label such as Sc1 counts that element's sites, in the structure's order.", "Moments that are too large can reverse the polarisation's sign, as they do in iron.", "In our tests r²SCAN made most magnetic metals' net moments too large, a few by over half. A weak moment can be several times too large, and even a large one may not be real."], "caution": "Some of these results are doubtful; see the notes after them.", "values": {"magnetic_order": "ferrimagnetic", "kind_of_order_is_decided_in_this_method": true, "net_moment_μB_per_formula_unit": 0.32, "magnetisation_T": 0.02, "site_moments_μB": {"Sc1": -0.35, "Sc2": -0.26, "Mn": 3.55, "Ga": 0.07}, "spin_polarisation_at_fermi_level_percent": -62, "list_of_orders": [{"order": "parallel spins on Mn", "energy_meV_per_magnetic_atom": 0}, {"order": "spins opposed in none of the Mn–Mn pairs at 3.57 Å and 1/3 at 7.85 Å", "energy_meV_per_magnetic_atom": 59}, {"order": "spins opposed in none of the Mn–Mn pairs at 3.57 Å and 2/3 at 7.85 Å", "energy_meV_per_magnetic_atom": 114}, {"order": "spins opposed in half of the Mn–Mn pairs at 3.57 Å and none at 7.85 Å", "energy_meV_per_magnetic_atom": 133}, {"order": "spins opposed in all of the Mn–Mn pairs at 3.57 Å and none at 7.85 Å", "energy_meV_per_magnetic_atom": 248}]}, "structure": {"cell": {"a": 7.847, "c": 3.567}, "sites": [["Sc", "3f", 0.3972, 0, 0], ["Sc", "3g", 0.7383, 0, 0.5], ["Mn", "1a", 0, 0, 0], ["Ga", "2d", "1/3", "2/3", 0.5]], "relaxed_in": "r²SCAN", "starting_structure": "a calculated one from the Alexandria database"}, "ground_state": {"method": "r²SCAN", "program": "dft", "energy_above_hull_meV_per_atom": 34}, "notes_on_the_results": {"notes": ["By their coarse meshes of k-points, the list's energies can be several meV off.", "The polarisation is averaged over about 0.1 eV, and is negative since it favours the minority spin.", "The sites' moments are largely cancelled by an opposed spin that is spread over the other atoms and between them.", "This is the lowest state found from eight collinear starts. The list's distances and energies, per Mn, are from rougher runs with fewer k-points, on the structure relaxed from parallel spins. With the two compared states relaxed and with the full k-points, the best other state of short period whose large spins aren't parallel (spins opposed in none of the pairs at 3.57 Å and 2/3 at 7.85 Å) lies 119 meV per Mn higher. An order that turns over less often, as with two layers up and two down, or unevenly, as with one spin in four, lies closer to parallel spins, at +59 meV per Mn in the rougher runs, but isn't counted as the best other state. The list leaves out further states, from +215 up."]}}